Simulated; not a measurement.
{"formula": "Sr2MnO3Br", "space_group": "P4/nmm", "property": "orbital make-up of the electronic states", "method": {"name": "r²SCAN+U+rVV10 (U = 1.7 eV on Mn), with Löwdin's projections of the states", "program": "our DFT code", "known_error": "In our tests on eleven compounds of Cr to Ni, VASP's U, which acts on other orbitals than our DFT code's, gave the d states 1 to 9 points more of the valence edge, in one made the lowest empty state another band's, and moved the d states' centre up by up to 0.4 eV and the anion's p down by up to 0.6 in the five where those were compared, while another choice of orbitals often changes a share by 10 to 60% of itself."}, "notes": ["Our DFT code projects the states on free atoms' orbitals, made orthogonal by Löwdin's method, and our own script averages over energy, so counts and shares are approximate.", "A shell's centre is the mean energy of the middle 80% of its filled states, over all its element's atoms, and its marks are the means around their 10% and 90% points. Its count includes its share of the bonds, so a formally empty shell has one too.", "What a shell has below the lowest energy that is counted, as in the 2s bands of N, O and F, is left out, so its count can be short.", "Energies are from the Fermi level, and states are counted down to −12 eV. A shell may have gaps between its marks, so its centre is a mean and needn't be a level. Weight in a distant band can pull a mark far out, and the centre too.", "The U lowers the filled states of the shell that it acts on and raises the empty ones, so these figures depend on its size.", "Densities of states are of both spins, and are converged to about 5%, except beside narrow peaks and in dips. Those at the Fermi level are averaged over about 0.1 eV, so beside a steep edge they take in its tail.", "The rest of the states lies in shells that aren't named, such as most elements' outer s, or in no orbital, as between the atoms. Most metals' empty p shells aren't projected on, so their neighbours' counts and shares take in part of that weight.", "The empty d shell of Sr is projected on for the shares, and not for the counts.", "The d shell of Sr is wide enough to take in part of the neighbours' states, so its weight at the Fermi level can be too high.", "These states are calculated without spin–orbit coupling, which would split Br 4p.", "The remaining notes are on the crystal's structure and ground state.", "r²SCAN+U+rVV10 can choose the wrong magnetic order, or give one to a crystal that really has none."], "caution": "The crystal's structure or ground state is in some doubt; see the notes after the results.", "values": {"filled_shells": {"Mn 3d": {"electrons_per_atom": 5.0, "centre_eV": -3.99, "lower_mark_eV": -5.9, "upper_mark_eV": -1.1}, "O 2p": {"electrons_per_atom": 5.2, "centre_eV": -3.07, "lower_mark_eV": -5.4, "upper_mark_eV": -1.5}, "Br 4p": {"electrons_per_atom": 5.7, "centre_eV": -3.11, "lower_mark_eV": -4.2, "upper_mark_eV": -2.3}}, "states_at_the_fermi_level_per_eV_per_atom": 0.13, "mean_states_per_eV_per_atom_in_ranges_from_the_fermi_level": {"−1.5 to 0 eV": 0.2, "−0.3 to 0 eV": 0.27, "0 to 0.3 eV": 0.05, "0 to 1.5 eV": 0.058}, "shares_at_the_fermi_level_percent": {"O 2p": 55, "Mn 3d": 37, "Sr 4d": 2, "Br 4p": 1, "the rest": 5}, "states_at_the_fermi_level_per_eV_per_atom_of_its_element": {"Sr 4d": 0.007, "Mn 3d": 0.33, "O 2p": 0.16, "Br 4p": 0.013}}, "structure": {"origin_choice": 2, "cell": {"a": 3.874, "c": 15.504}, "sites": [["Sr", "2c", 0.25, 0.25, 0.0864], ["Sr", "2c", 0.25, 0.25, 0.3214], ["Mn", "2c", 0.25, 0.25, 0.8017], ["O", "2c", 0.25, 0.25, 0.9299], ["O", "4f", 0.75, 0.25, 0.2162], ["Br", "2c", 0.25, 0.25, 0.5856]], "relaxed_in": "r²SCAN+U+rVV10 (U = 1.7 eV on Mn)", "starting_structure": "a calculated one, made by putting other elements into a structure from the Materials Project or the Crystallography Open Database and relaxing it with the learned potential PET-OMat"}, "ground_state": {"method": "r²SCAN+U+rVV10", "program": "our DFT code", "energy_above_hull_meV_per_atom": 10, "magnetic_order": "ferromagnetic", "kind_of_order_is_decided_in_this_method": false}, "notes_on_the_results": {"notes": ["Within 1.5 eV of the Fermi level the density of states, per eV and atom and averaged over about 0.1 eV, is highest (0.73) at the lower end of that range. Unaveraged, it is under 0.002, as in a gap or a very light band, from about −0.92 to −0.67 eV.", "The remaining notes are on the crystal's structure and ground state.", "The magnetic order is undecided, since the lowest states are too close to rank with confidence.", "The Mn ions lie on a symmetry axis and, by a rough count from the net moment, may have their d level partly filled, and no run started from a Jahn–Teller distortion that alternates from ion to ion. So r²SCAN+U+rVV10 could have missed a gap that needs such a distortion, or an order of the orbitals or charges.", "The electrons with a U may settle in several states, and this is the lowest that a search found in this cell.", "The crystal comes out as a metal with its U, which suits insulators: a U favours moments, and an order of charges or orbitals that would open a gap can be missed."]}, "run_times": {"this_property": ["Our DFT code, r²SCAN+U+rVV10 single point with density of states, 2 runs (14 atoms, 243 k-points, 1,445-point k-mesh for the density of states, spin-polarised): 32 to 45 s each on 16 vCPUs.", "Of these, the runs added for the analysis of the shells (methods run: r²SCAN+U+rVV10) used 8.5 vCPU-minutes.", "Of these, the runs added for the analysis of the Fermi level (methods run: r²SCAN+U+rVV10) used 12 vCPU-minutes.", "A calculation may also rest on runs that weren't added for it."]}}